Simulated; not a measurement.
{"series": "Splitting the dimer of MF4, in the gas", "what_changes": "the central atom, M", "about": "These values are gathered from the members' own records, and the series may have further members that aren't given here. A pair of members is compared in the methods that have both. The methods disagree on it if two put it in opposite orders, each by more than any stated margin, and it's otherwise too close to tell if one is within that margin. Signs are counted likewise. A percentage is null where the mean size is within the margin. Agreement between methods doesn't show that they're right.", "quantities": [{"quantity": "the reaction's enthalpy at 298 K, in kJ/mol", "methods_and_checks": ["Single points, in Gaussian bases, on PBE0-D3(BJ) structures, with shared vibrational and spin–orbit terms. CCSD(T) is in a triple-zeta basis, with MP2's correction to quadruple zeta. A member may never have been made. The check that follows covers only the members that are marked as within it. On 20 measured enthalpies of splitting dimers (halides of Li, Na, K, Al, Ga, In, Sn and Fe, and Al2Me6), ωB97M-V is off by a mean of 5 kJ/mol (3.1%), and passes the marks that were set beforehand."], "members": [{"member": "TiF4", "note": "The dimer is bridged by 2 F.", "ωB97M-V": 33.1, "PBE0-D3(BJ)": 23.9, "r²SCAN-D4": 37.1, "ωB97M(2)": 37.6, "CCSD(T)": 47.5}, {"member": "ZrF4", "note": "The dimer is bridged by 2 F.", "ωB97M-V": 97.2, "PBE0-D3(BJ)": 83.0, "r²SCAN-D4": 94.9, "ωB97M(2)": 97.4, "CCSD(T)": 104.5}, {"member": "HfF4", "note": "The dimer is bridged by 2 F.", "ωB97M-V": 100.7, "PBE0-D3(BJ)": 85.4, "r²SCAN-D4": 97.3, "ωB97M(2)": 103.6, "CCSD(T)": 105.5}, {"member": "VF4", "note": "The dimer is bridged by 2 F. In ωB97M-V the broken-symmetry singlet (a mixture of spins, with ⟨S²⟩ = 1.01 in ωB97M-V) of [VF4]2 is only 0 kJ/mol higher, which is too little to be sure of its spin.", "ωB97M-V": 45.7, "PBE0-D3(BJ)": 35.5, "r²SCAN-D4": 52.1, "ωB97M(2)": 49.9, "CCSD(T)": 56.0}, {"member": "MoF4", "note": "The dimer is bridged by 2 F. In ωB97M-V the broken-symmetry singlet (a mixture of spins, with ⟨S²⟩ = 2.01 in ωB97M-V) of [MoF4]2 is only 1 kJ/mol higher, which is too little to be sure of its spin.", "ωB97M-V": 100.7, "PBE0-D3(BJ)": 87.5, "r²SCAN-D4": 99.8, "ωB97M(2)": 103.2, "CCSD(T)": 108.2}, {"member": "SnF4", "note": "It's within the check. The dimer is bridged by 2 F.", "ωB97M-V": 75.1, "PBE0-D3(BJ)": 64.3, "r²SCAN-D4": 84.2, "ωB97M(2)": 71.4, "CCSD(T)": 70.9}], "agreement": {"margin": 4.0, "all methods": {"on_each_member's_sign": {"agree": 6, "disagree": 0}, "on_each_pair's_order": {"agree": 12, "disagree": 0, "too_close_to_tell": 3}}, "PBE0-D3(BJ) against ωB97M-V": {"on_each_member's_sign": {"agree": 6, "disagree": 0}, "on_each_pair's_order": {"agree": 12, "disagree": 0, "too_close_to_tell": 3}, "mean_difference": -12.2, "mean_absolute_difference_as_percent_of_the_mean_size": 16.1, "mean_absolute_difference_in_changes_between_members_as_percent_of_their_mean_size": 8.6}, "r²SCAN-D4 against ωB97M-V": {"on_each_member's_sign": {"agree": 6, "disagree": 0}, "on_each_pair's_order": {"agree": 12, "disagree": 0, "too_close_to_tell": 3}, "mean_difference": 2.15, "mean_absolute_difference_as_percent_of_the_mean_size": 5.8, "mean_absolute_difference_in_changes_between_members_as_percent_of_their_mean_size": 17.8}, "ωB97M(2) against ωB97M-V": {"on_each_member's_sign": {"agree": 6, "disagree": 0}, "on_each_pair's_order": {"agree": 12, "disagree": 0, "too_close_to_tell": 3}, "mean_difference": 1.77, "mean_absolute_difference_as_percent_of_the_mean_size": 4.0, "mean_absolute_difference_in_changes_between_members_as_percent_of_their_mean_size": 10.2}, "CCSD(T) against ωB97M-V": {"on_each_member's_sign": {"agree": 6, "disagree": 0}, "on_each_pair's_order": {"agree": 12, "disagree": 0, "too_close_to_tell": 3}, "mean_difference": 6.68, "mean_absolute_difference_as_percent_of_the_mean_size": 10.7, "mean_absolute_difference_in_changes_between_members_as_percent_of_their_mean_size": 20.9}}}]}